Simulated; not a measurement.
{"formula": "La5SbS4", "space_group": "Immm", "property": "orbital make-up of the electronic states", "method": {"name": "r²SCAN+rVV10, with Löwdin's projections of the states", "program": "our DFT code", "known_error": "In our tests on 61 crystals, our DFT code and VASP agreed within 0.05 eV on a centre and 1 point on a share nine times in ten, but another choice of orbitals often changes a share by 10 to 60% of itself, and typically moves a centre by 0.1 eV, or by 0.3 for an early metal's d and 0.7 for a metal's p."}, "notes": ["Our DFT code projects the states on free atoms' orbitals, made orthogonal by Löwdin's method, and our own script averages over energy, so counts and shares are approximate.", "A shell's centre is the mean energy of the middle 80% of its filled states, over all its element's atoms, and its marks are the means around their 10% and 90% points. Its count includes its share of the bonds, so a formally empty shell has one too.", "Energies are from the Fermi level, and states are counted down to −12 eV, or −17 for La 5d, Sb 5s, Sb 5p and S 3p. A shell may have gaps between its marks, so its centre is a mean and needn't be a level. Weight in a distant band can pull a mark far out, and the centre too.", "Densities of states are of both spins, and are converged to about 5%, except beside narrow peaks and in dips. Those at the Fermi level are averaged over about 0.1 eV, so beside a steep edge they take in its tail.", "The rest of the states lies in shells that aren't named, such as most elements' outer s, or in no orbital, as between the atoms. Most metals' empty p shells aren't projected on, so their neighbours' counts and shares take in part of that weight.", "The d shell of La is wide enough to take in part of the neighbours' states, so its weight in the filled states and at the Fermi level can be too high.", "The f shell of La is empty in the free atom, so its count is mixed in from other states, and its weight in the filled states and at the Fermi level depends much on the projection.", "These states are calculated without spin–orbit coupling, which would split Sb 5p."], "structure": {"cell": {"a": 4.242, "b": 6.04, "c": 21.205}, "sites": [["La", "2a", 0, 0, 0], ["La", "4i", 0, 0, 0.1997], ["La", "4i", 0, 0, 0.3901], ["Sb", "2d", 0.5, 0, 0.5], ["S", "4j", 0.5, 0, 0.1013], ["S", "4j", 0.5, 0, 0.2954]], "relaxed_in": "r²SCAN+rVV10", "starting_structure": "a calculated one from the Alexandria database"}, "values": {"filled_shells": {"La 5d": {"electrons_per_atom": 2.1, "centre_eV": null, "lower_mark_eV": null, "upper_mark_eV": -0.3}, "La 4f": {"electrons_per_atom": 0.2, "centre_eV": -2.3, "lower_mark_eV": -4.8, "upper_mark_eV": -0.1}, "Sb 5s": {"electrons_per_atom": 1.4, "centre_eV": -9.33, "lower_mark_eV": -9.7, "upper_mark_eV": -8.6}, "Sb 5p": {"electrons_per_atom": 3.6, "centre_eV": -2.52, "lower_mark_eV": -3.5, "upper_mark_eV": -1.7}, "S 3p": {"electrons_per_atom": 4.5, "centre_eV": -4.55, "lower_mark_eV": -5.3, "upper_mark_eV": -3.9}}, "states_at_the_fermi_level_per_eV_per_atom": 0.52, "mean_states_per_eV_per_atom_in_ranges_from_the_fermi_level": {"−1.5 to 0 eV": 0.27, "−0.3 to 0 eV": 0.45, "0 to 0.3 eV": 0.55, "0 to 1.5 eV": 0.96}, "shares_at_the_fermi_level_percent": {"La 5d": 71, "La 4f": 17, "S 3p": 5, "Sb 5p": 2, "the rest": 6}, "states_at_the_fermi_level_per_eV_per_atom_of_its_element": {"La 5d": 0.73, "La 4f": 0.17, "Sb 5s": 0.003, "Sb 5p": 0.12, "S 3p": 0.058}}, "ground_state": {"method": "r²SCAN+rVV10", "program": "our DFT code", "energy_above_hull_meV_per_atom": 49, "magnetic_order": "none"}, "notes_on_the_results": {"notes": ["Part of La 5d lies far down, among the s bands, which pull its lower mark down to −9.1 eV, and can pull its centre too, which comes out at −3.26 eV, so neither is given as a value.", "Within 1.5 eV of the Fermi level the density of states, per eV and atom and averaged over about 0.1 eV, is highest (3.26) at the upper end of that range. Within 1.5 eV of the Fermi level it is lowest (0.088) at −1.45 eV."]}, "run_times": {"this_property": ["Our DFT code, r²SCAN+rVV10 single point with density of states (10 atoms, 9×9×9 k-mesh, 16×16×16 k-mesh for the density of states): 2.0 min on 16 vCPUs (Intel Xeon)."]}}